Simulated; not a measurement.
{"material": "amorphous La₂O₃", "defect": "interstitial Ti", "method": "These results are calculated by density functional theory, in the hybrid HSE06 unless a key names another functional. The film is modelled by 6 periodic cells, with no surface, which were chosen from 9 for a low energy and a wide gap. First the learned potential PET-MAD-S 1.6 quenched them from the melt at about 400 K/ps, with springs to keep hot anions from pairing. r²SCAN then aged each by keeping whichever of over 100 local disturbances lowered it, and r²SCAN+rVV10 relaxed it to zero stress. Plain r²SCAN then relaxed its atoms once more. Each site is a random hollow of a cell. The film only relaxes about the defect, and isn't melted or annealed with it, so an impurity that was there during growth may be bonded otherwise. The search can move the defect by a bond or more, and to another place at each charge. Our plane-wave PAW DFT code relaxed each charge at fixed volume and spin, first in r²SCAN (500 eV) from distorted starts and from the neighbouring charges' structures, and then in HSE06 (450 eV) from the best of those, at Γ. Spin–orbit coupling and zero-point motion are left out. Charged cells have Kumagai and Oba's correction, and vertical levels that of Gake et al., both in our own code, with the film's dielectric constants from perturbation theory in r²SCAN, at Γ in one to three of its cells.", "known_error": "In our tests, mostly on vacancies, H and main-group guests in oxides and nitrides, a site's thermodynamic level in HSE06 moved by 0.05 eV in VASP at the same structures (root mean square), by 0.2 in a cell four times as large, and by 0.2 with 60% more starts, which moved a mean of six sites by 0.1. Most hardly moved, and a few by 1 eV or more. Those starts moved HSE06's vertical levels by 0.4 eV, and formation energies in both HSE06 and r²SCAN by 0.2, apart from two sites in Si₃N₄. Where we compared them, HSE06's gaps of such cells lay from about 1.5 eV under measured ones (SiO₂ and AlN) to about 1 over (Nb₂O₅), so whether a level near an edge is in a real film's gap isn't settled.", "check_against_measurements": "In HSE06, eleven vertical levels in amorphous oxides were 0.9 eV from measured absorption, photoemission and detrapping energies (root mean square), which misses our bar of 0.6, though an absorption also has the attraction that these leave out. The error in a change was 1.2 eV, against 2.1 for predicting none. HSE06's thermodynamic levels in two silicate glasses failed against redox potentials in melts: under 80% of pairs were in order, and changes were worse than predicting none. A melt compensates each charge and these cells don't, and the errors follow the defect's charge, by about 1 eV for each unit.", "definitions": "A level is the Fermi level at which two relaxed charges are equal in energy, whatever barrier lies between them. A vertical level keeps the atoms of its first charge, and has no attraction between electron and hole. Each method's edges are its own highest filled and lowest empty levels of the same cell with nothing added. They can be tail states, and they and the film's own traps can lie on the miscoordinated atoms that a fast quench leaves. U is the level at which a charge gains an electron less that at which it loses one. It is given only at sites where every carrier is on or beside the defect, and the spin on the Ti changes in both steps with no bond between anions made or broken, so its mean needn't be the difference of the mean levels. A carrier counts as spread if under about half of it lies in a sphere of 15 atoms' volume. So small a cell can't hold a shallow, hydrogen-like state. A state with no unpaired electron is spin-restricted. Each method has its own state of each charge, which is the lowest that it found, except that one with a spread carrier has to be 0.7 eV lower to count, and one with a carrier trapped elsewhere 0.5 eV. Charges that weren't tried can be lower, as the film itself can trap further carriers. A bond is any contact within 0.45 Å of the covalent radii's sum that no third atom bridges at over 80°. Formation energies have the Fermi level at the method's own valence edge, and exchange atoms with ω-Ti. They leave out what the glass itself gained, where undoing the defect shows a gain. If the Ti held all the change, its formal valence would be the charge. An atom's spin or share is that in its Voronoi cell.", "charges_tried": ["+4", "+3", "+2", "+1", "0"], "site": "5 of 6", "place_angstrom": [7.61, 10.93, 0.91], "the_host_cells_atoms_by_number_of_bonds_in_r2scan": {"La": {"5": 8, "6": 17, "7": 15, "8": 2}, "O": {"3": 3, "4": 47, "5": 12, "6": 1}}, "structure_before_relaxing_made_from_the_r2scan_host": {"lattice_angstrom": [[12.421, 0.421, 0.186], [0.425, 12.312, 0.241], [0.185, 0.238, 12.143]], "positions_angstrom": {"La1": [4.16, 7.69, 5.84], "La2": [9.65, 11.9, 9.86], "La3": [10.95, 7.91, 4.19], "La4": [7.41, 8.99, 4.88], "La5": [1.46, 9.87, 4.12], "La6": [0.98, 8.54, 7.6], "La7": [1.62, 6.64, 2.17], "La8": [3.49, 9.17, 10.96], "La9": [10.35, 8.55, 9.67], "La10": [2.48, 11.75, 0.96], "La11": [3.89, 10.97, 7.68], "La12": [0.43, 1.17, 6.45], "La13": [2.88, 1.97, 9.9], "La14": [11.09, 0.85, 3.43], "La15": [5.96, 11.67, 10.76], "La16": [8.38, 11.49, 2.75], "La17": [4.83, 6.02, 12.04], "La18": [8.47, 5.75, 6.68], "La19": [6.52, 2.39, 9.13], "La20": [6.88, 8.6, 8.55], "La21": [10.77, 6.17, 0.32], "La22": [4.8, 8.68, 2.32], "La23": [4.47, 5.54, 8.35], "La24": [11.04, 4.44, 4.1], "La25": [4.81, 12.5, 3.65], "La26": [1.34, 4.95, 6.2], "La27": [11.62, 10.38, 1.04], "La28": [1.58, 5.58, 10.2], "La29": [1.01, 11.6, 9.94], "La30": [7.2, 2.44, 3.92], "La31": [7.65, 8.65, 12.23], "La32": [7.83, 6.08, 2.73], "La33": [10.48, 10.85, 6.29], "La34": [9.29, 2.31, 6.63], "La35": [1.57, 3.12, 1.08], "La36": [8.09, 5.39, 10.48], "La37": [11.13, 4.41, 8.86], "La38": [4.08, 2.4, 6.28], "La39": [5.24, 2.47, 0.69], "La40": [7.07, 12.0, 6.69], "La41": [11.02, 2.14, 12.18], "La42": [4.62, 4.96, 3.65], "O43": [3.0, 7.71, 3.79], "O44": [6.21, 4.19, 10.94], "O45": [0.93, 1.55, 11.61], "O46": [8.65, 6.51, 12.48], "O47": [6.22, 6.57, 7.38], "O48": [10.91, 5.13, 6.61], "O49": [0.17, 11.58, 5.33], "O50": [8.94, 6.93, 8.77], "O51": [10.26, 6.12, 2.58], "O52": [5.58, 9.43, 6.55], "O53": [8.47, 3.92, 8.38], "O54": [4.4, 3.28, 8.46], "O55": [2.92, 3.92, 11.28], "O56": [3.86, 4.99, 5.91], "O57": [12.84, 6.0, 4.26], "O58": [6.54, 7.21, 10.6], "O59": [2.16, 9.82, 9.03], "O60": [6.74, 2.1, 6.32], "O61": [6.37, 0.97, 2.03], "O62": [1.81, 2.81, 5.64], "O63": [5.86, 7.16, 4.21], "O64": [1.36, 10.24, 11.85], "O65": [5.23, 9.75, 0.22], "O66": [5.13, 9.86, 9.39], "O67": [8.86, 0.67, 4.42], "O68": [4.46, 12.48, 5.9], "O69": [12.52, 8.84, 2.68], "O70": [11.47, 10.37, 8.65], "O71": [3.43, 11.86, 10.85], "O72": [0.65, 5.27, 0.39], "O73": [5.96, 6.87, 1.39], "O74": [3.56, 6.82, 10.21], "O75": [2.58, 9.47, 6.21], "O76": [9.76, 10.01, 4.17], "O77": [1.96, 0.55, 8.1], "O78": [4.83, 2.62, 4.08], "O79": [1.05, 4.01, 8.54], "O80": [11.15, 2.11, 8.19], "O81": [6.52, 4.14, 2.39], "O82": [6.75, 11.35, 4.43], "O83": [8.04, 13.15, 10.68], "O84": [10.39, 4.28, 11.19], "O85": [0.61, 11.32, 2.32], "O86": [4.95, 1.61, 10.93], "O87": [12.11, 9.07, 5.85], "O88": [11.63, 2.87, 2.13], "O89": [8.2, 9.97, 10.22], "O90": [8.64, 4.17, 4.69], "O91": [7.45, 9.22, 2.36], "O92": [10.29, 12.47, 1.75], "O93": [10.29, 8.6, -0.15], "O94": [3.28, 4.7, 1.86], "O95": [2.38, 6.64, 7.57], "O96": [11.16, 2.42, 5.19], "O97": [3.21, 1.4, 1.52], "O98": [11.44, 12.35, 11.29], "O99": [5.79, 12.6, 8.54], "O100": [9.22, 12.53, 7.67], "O101": [3.27, 7.61, 0.82], "O102": [3.46, 10.71, 2.91], "O103": [8.82, 7.14, 4.86], "O104": [11.84, 6.82, 9.96], "O105": [8.43, 9.8, 6.94], "Ti106": [7.61, 10.93, 0.91]}}, "gap_in_hse06_ev": 4.7, "gap_in_r2scan_ev": 3.69, "levels": [{"charges": "+4/+3", "above_valence_edge_in_hse06_ev": 3.23, "below_conduction_edge_in_hse06_ev": 1.47, "above_valence_edge_in_r2scan_ev": 2.53}, {"charges": "+3/+2", "above_valence_edge_in_hse06_ev": 3.72, "below_conduction_edge_in_hse06_ev": 0.98, "above_valence_edge_in_r2scan_ev": 3.31, "notes_on_hse06": ["Here a carrier lies mainly on the film's atoms beyond the defect's first neighbours at charge +2, in a trap that the film has anyway or that the defect made."]}, {"charges": "+2/+1", "above_valence_edge_in_hse06_ev": 4.0, "below_conduction_edge_in_hse06_ev": 0.69, "above_valence_edge_in_r2scan_ev": 2.81, "notes_on_hse06": ["Here a carrier lies mainly on the film's atoms beyond the defect's first neighbours at charge +2 and +1, in a trap that the film has anyway or that the defect made."]}, {"charges": "+1/0", "above_valence_edge_in_hse06_ev": 3.99, "below_conduction_edge_in_hse06_ev": 0.71, "above_valence_edge_in_r2scan_ev": 3.31, "notes_on_hse06": ["Here a carrier lies mainly on the film's atoms beyond the defect's first neighbours at charge +1 and 0, in a trap that the film has anyway or that the defect made."]}, {"charges": "+2/0", "above_valence_edge_in_hse06_ev": 4.0, "below_conduction_edge_in_hse06_ev": 0.7, "above_valence_edge_in_r2scan_ev": 3.06, "notes_on_hse06": ["Here a carrier lies mainly on the film's atoms beyond the defect's first neighbours at charge +2 and 0, in a trap that the film has anyway or that the defect made."]}], "vertical_levels": [{"from_charge": "+3", "to_charge": "+4", "above_valence_edge_in_hse06_ev": 1.88, "below_conduction_edge_in_hse06_ev": 2.82}], "states_in_hse06": [{"charge": "+4", "unpaired_electrons": 0, "lowest_of_the_charges_tried_at_fermi_levels": "below 3.23 eV", "formation_energy_in_r2scan_ev": -10.41, "correction_included_in_hse06_ev": 1.46, "bonds_of_the_added_Ti": "O at 1.80, O at 1.81, O at 1.83, O at 1.83 Å", "unpaired_electrons_tried_in_either_method": [0], "starts": {"HSE06": 1, "r²SCAN": 8}, "largest_force_ev_per_angstrom": 0.013, "relaxed_positions_of_atoms_that_moved_over_0.15_angstrom": {"La1": [4.29, 7.56, 5.89], "La2": [9.52, 11.87, 9.95], "La4": [7.5, 8.98, 5.18], "La6": [1.07, 8.28, 7.55], "La8": [3.07, 9.09, 10.82], "La9": [10.44, 8.46, 9.51], "La10": [2.14, 11.86, 0.93], "La11": [3.77, 10.89, 7.47], "La13": [2.65, 2.08, 9.68], "La14": [11.18, 1.09, 3.49], "La15": [5.44, 11.66, 10.54], "La16": [8.8, 11.66, 3.32], "La17": [5.13, 6.41, 12.17], "La21": [10.72, 6.06, 0.45], "La22": [4.72, 8.81, 2.52], "La23": [4.65, 5.46, 8.65], "La24": [11.0, 4.53, 4.22], "La25": [4.8, 12.51, 3.47], "La26": [1.61, 4.87, 6.21], "La27": [11.46, 10.19, 0.97], "La29": [0.72, 11.54, 9.84], "La30": [7.28, 2.58, 3.48], "La31": [8.01, 8.78, 12.18], "La33": [10.62, 10.87, 6.43], "La37": [11.2, 4.24, 8.81], "La38": [4.3, 2.41, 6.06], "La39": [4.76, 2.69, 0.42], "La41": [10.86, 2.24, 12.33], "O43": [3.22, 7.43, 3.7], "O44": [6.01, 4.38, 10.8], "O45": [0.76, 1.63, 11.67], "O48": [10.6, 4.88, 6.69], "O53": [8.18, 3.87, 8.42], "O54": [4.44, 3.22, 8.32], "O55": [2.86, 3.78, 11.23], "O56": [3.94, 4.91, 5.73], "O58": [6.65, 7.36, 10.68], "O59": [1.97, 9.8, 8.89], "O60": [6.78, 2.02, 5.82], "O61": [6.33, 0.81, 1.67], "O62": [1.96, 2.74, 5.71], "O63": [6.01, 7.34, 4.21], "O64": [1.07, 10.1, 11.71], "O65": [6.09, 10.61, 0.54], "O66": [4.86, 9.74, 9.42], "O67": [9.15, 0.38, 5.03], "O68": [4.52, 12.44, 5.74], "O70": [11.32, 10.59, 8.78], "O71": [3.2, 11.64, 10.99], "O73": [6.26, 7.54, 1.46], "O74": [3.59, 6.74, 10.4], "O75": [2.65, 9.3, 6.07], "O76": [9.75, 9.86, 4.28], "O77": [1.81, 0.38, 8.14], "O78": [4.89, 2.59, 3.73], "O79": [1.12, 3.85, 8.59], "O81": [6.46, 4.38, 2.21], "O82": [6.78, 11.11, 4.17], "O83": [7.7, 12.89, 11.18], "O85": [0.19, 11.36, 2.18], "O86": [4.73, 1.64, 10.76], "O88": [11.73, 3.09, 2.21], "O89": [8.35, 9.84, 10.12], "O90": [8.55, 4.23, 4.48], "O91": [8.79, 10.84, 1.02], "O92": [9.7, 13.69, 2.36], "O93": [10.33, 8.32, -0.29], "O94": [3.31, 4.77, 1.67], "O95": [2.68, 6.55, 7.61], "O97": [3.04, 1.4, 1.47], "O98": [11.22, 12.44, 11.47], "O99": [5.67, 12.6, 8.41], "O100": [8.6, 13.04, 8.26], "O101": [3.42, 7.89, 0.85], "O102": [3.26, 10.78, 2.84], "O103": [8.89, 7.14, 5.0], "O104": [12.27, 7.12, 9.31], "O105": [8.48, 10.01, 7.07], "Ti106": [7.33, 11.91, 0.67]}}, {"charge": "+3", "unpaired_electrons": 1, "carriers": "on or beside the defect", "lowest_of_the_charges_tried_at_fermi_levels": "above 3.23 eV and below 3.72 eV", "formation_energy_in_r2scan_ev": -7.88, "correction_included_in_hse06_ev": 0.89, "bonds_of_the_added_Ti": "O at 1.90, O at 1.91, O at 1.91, O at 1.95 Å", "atoms_with_most_spin": [{"atom": "Ti106", "spin": 0.76}], "unpaired_electrons_tried_in_either_method": [1], "starts": {"HSE06": 3, "r²SCAN": 14}, "largest_force_ev_per_angstrom": 0.018, "relaxed_positions_of_atoms_that_moved_over_0.15_angstrom": {"La2": [9.49, 11.85, 10.02], "La4": [7.47, 8.97, 5.17], "La6": [1.04, 8.33, 7.57], "La8": [3.08, 9.12, 10.84], "La9": [10.41, 8.46, 9.49], "La10": [2.12, 11.86, 0.93], "La11": [3.79, 10.92, 7.55], "La13": [2.68, 2.07, 9.74], "La14": [11.14, 1.04, 3.5], "La15": [5.54, 11.63, 10.65], "La16": [8.76, 11.6, 3.21], "La17": [5.09, 6.36, 12.12], "La19": [6.48, 2.24, 9.17], "La21": [10.73, 6.06, 0.44], "La22": [4.75, 8.86, 2.42], "La23": [4.6, 5.47, 8.52], "La25": [4.78, 12.5, 3.49], "La26": [1.56, 4.88, 6.21], "La27": [11.43, 10.18, 0.95], "La29": [0.7, 11.55, 9.84], "La30": [7.29, 2.52, 3.53], "La31": [7.99, 8.77, 12.19], "La33": [10.59, 10.86, 6.41], "La37": [11.21, 4.24, 8.8], "La38": [4.28, 2.4, 6.1], "La39": [4.84, 2.63, 0.48], "La41": [10.86, 2.24, 12.33], "O44": [6.07, 4.31, 10.85], "O45": [0.78, 1.64, 11.65], "O48": [10.69, 4.95, 6.66], "O53": [8.25, 3.85, 8.4], "O54": [4.46, 3.21, 8.34], "O56": [3.92, 4.93, 5.77], "O58": [6.65, 7.3, 10.66], "O59": [1.98, 9.83, 8.92], "O60": [6.77, 2.0, 5.87], "O61": [6.18, 0.88, 1.68], "O62": [1.95, 2.75, 5.71], "O63": [5.93, 7.37, 4.17], "O64": [1.07, 10.13, 11.7], "O65": [6.07, 10.44, 0.7], "O66": [4.89, 9.75, 9.47], "O67": [9.1, 0.37, 4.97], "O70": [11.34, 10.58, 8.77], "O71": [3.27, 11.63, 11.03], "O73": [6.23, 7.43, 1.43], "O76": [9.71, 9.84, 4.27], "O77": [1.82, 0.4, 8.16], "O78": [4.87, 2.61, 3.8], "O79": [1.13, 3.88, 8.6], "O81": [6.47, 4.32, 2.26], "O82": [6.76, 11.09, 4.16], "O83": [7.81, 13.0, 11.19], "O85": [0.16, 11.34, 2.17], "O86": [4.75, 1.61, 10.8], "O88": [11.73, 3.05, 2.21], "O89": [8.28, 9.84, 10.14], "O90": [8.58, 4.17, 4.52], "O91": [8.83, 10.71, 0.94], "O92": [9.68, 13.66, 2.33], "O93": [10.33, 8.29, -0.32], "O94": [3.31, 4.79, 1.73], "O95": [2.63, 6.59, 7.55], "O97": [3.02, 1.41, 1.5], "O98": [11.25, 12.45, 11.48], "O100": [8.65, 12.97, 8.23], "O101": [3.41, 7.85, 0.83], "O102": [3.24, 10.8, 2.83], "O104": [12.27, 7.15, 9.33], "O105": [8.48, 9.94, 7.06], "Ti106": [7.3, 11.89, 0.72]}}, {"charge": "+2", "unpaired_electrons": 2, "carriers": "some trapped elsewhere in the film", "lowest_of_the_charges_tried_at_fermi_levels": "above 3.72 eV and below 4.00 eV", "formation_energy_in_r2scan_ev": -4.56, "correction_included_in_hse06_ev": 0.54, "bonds_of_the_added_Ti": "O at 1.91, O at 1.91, O at 1.92, O at 1.93 Å", "atoms_with_most_spin": [{"atom": "Ti106", "spin": 0.78}, {"atom": "La31", "spin": 0.15, "from_the_added_atom_angstrom": 3.5, "bonds": "O at 2.36, O at 2.41, O at 2.47, O at 2.59, O at 2.61, O at 2.61, O at 2.62 Å"}, {"atom": "La32", "spin": 0.14, "from_the_added_atom_angstrom": 6.2, "bonds": "O at 2.39, O at 2.44, O at 2.45, O at 2.51, O at 2.60, O at 2.67, O at 2.71 Å"}, {"atom": "La16", "spin": 0.13, "from_the_added_atom_angstrom": 2.9, "bonds": "O at 2.24, O at 2.25, O at 2.42, O at 2.49, O at 2.55, O at 3.07 Å"}], "other_minima": [{"uncorrected_energy_over_this_in_hse06_ev": 0.69, "unpaired_electrons": 0, "carriers": "on or beside the defect"}], "unpaired_electrons_tried_in_either_method": [0, 2], "starts": {"HSE06": 2, "r²SCAN": 19}, "largest_force_ev_per_angstrom": 0.038, "relaxed_positions_of_atoms_that_moved_over_0.15_angstrom": {"La2": [9.52, 11.83, 10.04], "La4": [7.45, 8.93, 5.12], "La6": [1.02, 8.35, 7.56], "La8": [3.09, 9.12, 10.85], "La9": [10.38, 8.44, 9.45], "La10": [2.12, 11.9, 0.94], "La11": [3.83, 10.91, 7.53], "La13": [2.59, 2.11, 9.72], "La14": [11.05, 1.03, 3.46], "La15": [5.53, 11.65, 10.63], "La16": [8.72, 11.46, 3.11], "La17": [5.08, 6.38, 12.14], "La18": [8.37, 5.63, 6.72], "La19": [6.43, 2.29, 9.01], "La22": [4.79, 8.88, 2.43], "La23": [4.61, 5.49, 8.63], "La25": [4.83, 12.55, 3.46], "La26": [1.57, 4.89, 6.19], "La27": [11.44, 10.19, 0.9], "La29": [0.74, 11.53, 9.8], "La30": [7.45, 2.53, 3.22], "La31": [8.01, 8.83, 12.23], "La33": [10.52, 10.92, 6.46], "La38": [4.27, 2.45, 6.08], "La39": [4.81, 2.68, 0.34], "La41": [10.9, 2.26, 12.27], "La42": [4.73, 4.91, 3.51], "O44": [6.0, 4.35, 10.67], "O45": [0.82, 1.69, 11.64], "O48": [10.66, 4.95, 6.61], "O50": [8.95, 6.75, 8.77], "O53": [8.38, 3.82, 8.46], "O54": [4.35, 3.23, 8.31], "O56": [3.87, 4.94, 5.64], "O59": [2.03, 9.82, 8.9], "O60": [6.7, 2.08, 6.55], "O61": [6.17, 0.95, 1.58], "O64": [1.08, 10.12, 11.68], "O65": [6.14, 10.5, 0.69], "O66": [4.9, 9.74, 9.47], "O67": [8.87, 0.53, 4.77], "O68": [4.6, 12.49, 5.77], "O70": [11.41, 10.51, 8.77], "O71": [3.25, 11.64, 11.04], "O72": [0.67, 5.41, 0.35], "O73": [6.17, 7.41, 1.39], "O76": [9.77, 9.97, 4.41], "O77": [1.86, 0.41, 8.12], "O78": [5.13, 2.58, 3.87], "O79": [1.12, 3.9, 8.63], "O81": [6.49, 4.29, 2.01], "O82": [6.74, 11.12, 4.13], "O83": [7.81, 13.08, 11.04], "O85": [0.15, 11.38, 2.13], "O86": [4.69, 1.63, 10.7], "O88": [11.73, 3.02, 2.2], "O89": [8.32, 9.8, 10.11], "O90": [8.54, 4.16, 4.44], "O91": [8.89, 10.87, 0.7], "O92": [9.64, 13.65, 2.17], "O93": [10.37, 8.33, -0.37], "O95": [2.64, 6.59, 7.54], "O97": [3.05, 1.46, 1.5], "O98": [11.32, 12.48, 11.41], "O99": [5.86, 12.39, 8.48], "O100": [9.11, 12.58, 7.92], "O101": [3.42, 7.88, 0.84], "O102": [3.26, 10.85, 2.82], "O104": [12.24, 7.11, 9.29], "Ti106": [7.33, 11.99, 0.6]}}, {"charge": "+1", "unpaired_electrons": 1, "carriers": "some trapped elsewhere in the film", "formation_energy_in_r2scan_ev": -1.76, "correction_included_in_hse06_ev": 0.38, "bonds_of_the_added_Ti": "O at 1.91, O at 1.91, O at 1.91, O at 1.92 Å", "atoms_with_most_spin": [{"atom": "Ti106", "spin": 0.77}, {"atom": "La28", "spin": -0.2, "from_the_added_atom_angstrom": 8.3, "bonds": "O at 2.37, O at 2.38, O at 2.38, O at 2.40, O at 2.44, O at 3.10 Å"}, {"atom": "La8", "spin": -0.18, "from_the_added_atom_angstrom": 5.8, "bonds": "O at 2.36, O at 2.40, O at 2.41, O at 2.43, O at 2.46, O at 2.73 Å"}, {"atom": "La6", "spin": -0.17, "from_the_added_atom_angstrom": 8.5, "bonds": "O at 2.22, O at 2.29, O at 2.30, O at 2.35, O at 2.74 Å"}], "trapped_pairs": [{"what": "a pair of electrons", "mainly_on": [{"atom": "La28", "share": 0.18, "from_the_added_atom_angstrom": 8.3, "bonds": "O at 2.37, O at 2.38, O at 2.38, O at 2.40, O at 2.44, O at 3.10 Å"}, {"atom": "La8", "share": 0.17, "from_the_added_atom_angstrom": 5.8, "bonds": "O at 2.36, O at 2.40, O at 2.41, O at 2.43, O at 2.46, O at 2.73 Å"}, {"atom": "La6", "share": 0.16, "from_the_added_atom_angstrom": 8.5, "bonds": "O at 2.22, O at 2.29, O at 2.30, O at 2.35, O at 2.74 Å"}]}], "other_minima": [{"uncorrected_energy_over_this_in_hse06_ev": 0.0, "unpaired_electrons": 3}, {"uncorrected_energy_over_this_in_hse06_ev": 0.2, "unpaired_electrons": 1}, {"uncorrected_energy_over_this_in_hse06_ev": 0.27, "unpaired_electrons": 3}, {"uncorrected_energy_over_this_in_hse06_ev": 0.39, "unpaired_electrons": 3}], "unpaired_electrons_tried_in_either_method": [1, 3], "starts": {"HSE06": 7, "r²SCAN": 28}, "largest_force_ev_per_angstrom": 0.007, "relaxed_positions_of_atoms_that_moved_over_0.15_angstrom": {"La2": [9.52, 11.75, 10.03], "La4": [7.43, 8.93, 5.1], "La8": [2.99, 9.08, 10.74], "La9": [10.51, 8.31, 9.59], "La10": [2.11, 11.87, 0.9], "La13": [2.72, 2.12, 9.78], "La14": [11.1, 0.99, 3.54], "La15": [5.49, 11.63, 10.64], "La16": [8.74, 11.48, 3.15], "La17": [5.02, 6.31, 12.0], "La19": [6.52, 2.23, 9.15], "La21": [10.74, 5.94, 0.36], "La25": [4.78, 12.51, 3.48], "La27": [11.46, 10.15, 0.87], "La29": [0.75, 11.72, 9.81], "La30": [7.33, 2.48, 3.64], "La31": [8.0, 8.75, 12.23], "La37": [11.21, 4.18, 8.94], "La38": [4.23, 2.4, 6.13], "La39": [4.9, 2.64, 0.5], "La41": [10.82, 2.16, 12.4], "O45": [0.79, 1.67, 11.62], "O48": [10.88, 4.99, 6.75], "O54": [4.49, 3.22, 8.35], "O59": [2.03, 10.06, 8.82], "O60": [6.75, 2.06, 6.01], "O61": [6.18, 0.87, 1.65], "O63": [5.84, 7.32, 4.14], "O64": [1.12, 10.26, 11.7], "O65": [6.09, 10.43, 0.67], "O66": [4.9, 9.74, 9.45], "O67": [9.04, 0.39, 4.97], "O70": [11.38, 10.46, 8.74], "O71": [3.24, 11.79, 10.96], "O73": [6.11, 7.29, 1.34], "O76": [9.79, 9.9, 4.36], "O78": [4.89, 2.58, 3.86], "O80": [11.29, 1.85, 8.19], "O82": [6.78, 11.22, 4.24], "O83": [7.8, 12.96, 11.1], "O84": [10.22, 4.05, 11.25], "O85": [0.15, 11.36, 2.15], "O86": [4.79, 1.64, 10.8], "O88": [11.75, 2.99, 2.26], "O89": [8.44, 9.68, 10.1], "O91": [8.87, 10.81, 0.77], "O92": [9.62, 13.59, 2.39], "O93": [10.35, 8.28, -0.26], "O97": [3.05, 1.41, 1.49], "O98": [11.27, 12.43, 11.44], "O100": [8.72, 12.9, 8.23], "O101": [3.35, 7.85, 0.74], "O102": [3.25, 10.8, 2.78], "O104": [11.63, 6.31, 10.08], "O105": [8.4, 9.99, 7.0], "Ti106": [7.29, 11.9, 0.65]}}, {"charge": "0", "unpaired_electrons": 2, "carriers": "some trapped elsewhere in the film", "lowest_of_the_charges_tried_at_fermi_levels": "above 4.00 eV", "formation_energy_in_r2scan_ev": 1.55, "bonds_of_the_added_Ti": "O at 1.90, O at 1.91, O at 1.92, O at 1.93 Å", "atoms_with_most_spin": [{"atom": "Ti106", "spin": 0.76}, {"atom": "La6", "spin": 0.38, "from_the_added_atom_angstrom": 8.6, "bonds": "O at 2.23, O at 2.31, O at 2.36, O at 2.39, O at 2.83 Å"}, {"atom": "La9", "spin": 0.27, "from_the_added_atom_angstrom": 5.9, "bonds": "O at 2.33, O at 2.33, O at 2.37, O at 2.55, O at 2.60 Å"}, {"atom": "La28", "spin": 0.23, "from_the_added_atom_angstrom": 8.4, "bonds": "O at 2.37, O at 2.38, O at 2.40, O at 2.41, O at 2.42, O at 3.12 Å"}], "trapped_pairs": [{"what": "a pair of electrons", "mainly_on": [{"atom": "La4", "share": 0.15, "from_the_added_atom_angstrom": 5.4, "bonds": "O at 2.30, O at 2.40, O at 2.43, O at 2.44, O at 2.56, O at 2.57 Å"}, {"atom": "La31", "share": 0.13, "from_the_added_atom_angstrom": 3.5, "bonds": "O at 2.36, O at 2.44, O at 2.45, O at 2.55, O at 2.58, O at 2.60, O at 2.67 Å"}, {"atom": "La32", "share": 0.12, "from_the_added_atom_angstrom": 6.2, "bonds": "O at 2.39, O at 2.39, O at 2.46, O at 2.54, O at 2.60, O at 2.64, O at 2.68 Å"}]}], "other_minima": [{"uncorrected_energy_over_this_in_hse06_ev": 0.01, "unpaired_electrons": 4}, {"uncorrected_energy_over_this_in_hse06_ev": 0.06, "unpaired_electrons": 2}, {"uncorrected_energy_over_this_in_hse06_ev": 0.3, "unpaired_electrons": 2}, {"uncorrected_energy_over_this_in_hse06_ev": 0.3, "unpaired_electrons": 4, "carriers": "some away from the defect"}], "unpaired_electrons_tried_in_either_method": [0, 2, 4], "starts": {"HSE06": 5, "r²SCAN": 28}, "largest_force_ev_per_angstrom": 0.008, "relaxed_positions_of_atoms_that_moved_over_0.15_angstrom": {"La1": [4.29, 7.62, 5.85], "La2": [9.51, 11.72, 9.98], "La4": [7.53, 8.94, 5.13], "La6": [1.08, 8.49, 7.45], "La8": [2.99, 9.03, 10.73], "La9": [10.54, 8.22, 9.55], "La10": [2.11, 11.84, 0.88], "La11": [3.86, 10.95, 7.51], "La13": [2.71, 2.05, 9.75], "La14": [11.09, 1.05, 3.5], "La15": [5.48, 11.6, 10.66], "La16": [8.77, 11.47, 3.16], "La17": [5.05, 6.32, 12.07], "La18": [8.35, 5.63, 6.76], "La19": [6.5, 2.19, 9.17], "La21": [10.72, 5.88, 0.4], "La23": [4.54, 5.44, 8.52], "La24": [10.98, 4.51, 4.23], "La25": [4.79, 12.5, 3.46], "La26": [1.55, 4.95, 6.21], "La27": [11.46, 10.1, 0.86], "La29": [0.72, 11.62, 9.75], "La30": [7.28, 2.5, 3.53], "La31": [8.05, 8.73, 12.25], "La33": [10.6, 10.89, 6.43], "La37": [11.16, 4.18, 8.93], "La38": [4.27, 2.43, 6.07], "La39": [4.84, 2.65, 0.52], "La41": [10.78, 2.1, 12.35], "O43": [3.27, 7.38, 3.67], "O44": [6.05, 4.3, 10.88], "O45": [0.76, 1.63, 11.64], "O48": [10.48, 4.63, 6.76], "O49": [0.31, 11.69, 5.23], "O53": [8.17, 3.82, 8.46], "O54": [4.45, 3.16, 8.35], "O55": [2.82, 3.83, 11.22], "O56": [3.97, 4.94, 5.82], "O57": [12.84, 6.06, 4.4], "O59": [2.05, 9.99, 8.79], "O60": [6.77, 2.06, 5.92], "O61": [6.16, 0.88, 1.62], "O63": [6.03, 7.27, 4.22], "O64": [1.12, 10.22, 11.68], "O65": [6.1, 10.41, 0.68], "O66": [4.9, 9.71, 9.46], "O67": [9.09, 0.39, 4.96], "O68": [4.5, 12.48, 5.75], "O70": [11.42, 10.48, 8.74], "O71": [3.23, 11.78, 10.93], "O73": [6.14, 7.31, 1.39], "O75": [2.7, 9.4, 6.0], "O76": [9.8, 9.91, 4.41], "O78": [4.87, 2.58, 3.78], "O80": [11.22, 1.84, 8.17], "O81": [6.45, 4.29, 2.25], "O82": [6.8, 11.22, 4.22], "O83": [7.81, 12.92, 11.11], "O84": [10.14, 3.95, 11.21], "O85": [0.13, 11.37, 2.13], "O86": [4.77, 1.61, 10.82], "O87": [12.23, 9.3, 5.75], "O88": [11.69, 3.05, 2.23], "O89": [8.45, 9.66, 10.12], "O90": [8.56, 4.18, 4.46], "O91": [8.88, 10.78, 0.8], "O92": [9.59, 13.59, 2.35], "O93": [10.38, 8.24, -0.24], "O95": [2.63, 6.67, 7.52], "O97": [3.01, 1.39, 1.48], "O98": [11.26, 12.36, 11.41], "O100": [8.68, 12.95, 8.24], "O101": [3.36, 7.88, 0.79], "O102": [3.29, 10.77, 2.76], "O103": [8.93, 7.11, 5.06], "O104": [11.55, 6.22, 10.2], "O105": [8.47, 10.05, 7.04], "Ti106": [7.3, 11.89, 0.66]}}]}